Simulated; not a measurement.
{"formula": "InSe", "space_group": "C2/m", "property": "one free layer's structure and bands, and the energy to peel it off the crystal", "method": {"name": "r²SCAN+rVV10, with HSE06 for the gap that is marked so", "program": "dft", "known_error": "In our tests its exfoliation energies lay within the wide scatter of measurements for three crystals and 35% under the one measurement for a fourth, the gaps of 11 monolayers were on average a fifth narrower than tunnelling spectra give on a substrate (which itself narrows them), and the ionisation energies of three dichalcogenides were within 0.15 eV of the usual values on a substrate, so that with the narrow gaps their affinities came out 0.4 to 0.6 eV too large, while wide-gap BN's ionisation energy was 1.5 eV too small. Those tests were all without HSE06."}, "notes": ["Here k is in the reciprocal vectors of the layer's cell.", "The layer's values leave out spin–orbit coupling.", "The layer was relaxed with about 14 Å of vacuum between its images, keeping its symmetry, and wasn't tested for distortions or unstable vibrations. Its cell is converged to about 0.3% by its stress, with any steps made between relaxations in fixed cells.", "The space group and the ground state are the bulk crystal's, as are the sizes of the errors in the later notes, though their warnings about the method hold for the layer too.", "The remaining notes are on the crystal's structure and ground state.", "A crystal with this formula and space group has been made, but this one began from another, predicted structure, and needn't have the same arrangement of atoms.", "The gap in r²SCAN+rVV10 is typically 20 to 30% too narrow, by our tests."], "caution": "Some of these results are doubtful; see the notes after them.", "structure": {"free_layer": {"layer_group_in_its_standard_setting": "c2/m11", "cell": {"a": 4.023, "b": 5.891, "gamma": 109.96}, "columns": ["element", "x", "y", "height_Å"], "atoms": [["In", 0.1214, 0.2427, -0.33], ["In", 0.8786, 0.7573, 0.33], ["Se", 0.7169, 0.4338, -1.688], ["Se", 0.2831, 0.5662, 1.688]], "relaxed_in": "r²SCAN+rVV10"}, "bulk_crystal": {"cell": {"a": 11.366, "b": 4.035, "c": 6.113, "beta": 121.91}, "sites": [["In", "4i", 0.1393, 0, 0.0792], ["Se", "4i", 0.1883, 0, 0.6856]], "relaxed_in": "r²SCAN+rVV10", "starting_structure": "a calculated one from the Alexandria database"}}, "values": {"exfoliation_energy_meV_per_Å2": 19.7, "exfoliation_energy_meV_per_atom": 113, "layer_band_gap_eV": 2.06, "layer_gap_is_direct": false, "layer_least_direct_gap_eV": 2.44, "layer_valence_top_at": "k = (0, 0.5)", "layer_conduction_bottom_at": "Γ", "layer_band_gap_hse06_eV": 2.43, "layer_ionisation_energy_eV": 5.68, "layer_electron_affinity_eV": 3.61, "layer_magnetic_order": "none", "layer_thickness_between_outermost_nuclei_Å": 3.38, "layer_strain_when_freed_percent": {"least": -2.6, "greatest": -0.3}, "layer_spacing_in_the_crystal_Å": 5.19, "shortest_contact_between_layers_Å": 3.44}, "ground_state": {"method": "r²SCAN+rVV10", "program": "dft", "energy_above_hull_meV_per_atom": 36, "magnetic_order": "none"}, "notes_on_the_results": {"notes": ["Where the edges lie is less sure than the gap, since other valleys may come close.", "In HSE06, by the DFT code, at the same positions and without spin–orbit coupling, the layer's gap is 2.43 eV, indirect by 0.38 eV. The crystal's gap in HSE06 is 1.90 eV.", "The shortest contact between the crystal's layers is In–Se, which may be partly a chemical bond, unlike those in the van der Waals crystals of our tests.", "The remaining notes are on the crystal's structure and ground state.", "The crystal lies 36 meV per atom above another structure of this formula, one from the Materials Project in space group R3m."]}, "run_times": {"this_property": ["r²SCAN+rVV10 single point, 8 runs (4 atoms): from 8 s to 13 s (both of those: 6×6×6 k-mesh) on 4 vCPUs (AMD EPYC), summing to 80 s.", "r²SCAN+rVV10 relaxation in a fixed cell, 5 runs (4 atoms, 36 k-points, cell with vacuum): from 14 s (4 steps) to 17 s (5 steps) on 4 vCPUs (AMD EPYC), summing to 79 s.", "r²SCAN+rVV10 single point with band energies, 2 runs (4 atoms, 36 k-points, cell with vacuum): 16 s (bands at 66 k-points) and 17 s (bands at 44 k-points) on 4 vCPUs (AMD EPYC).", "HSE06 single point with band energies (4 atoms, 24 k-points, bands at 4 k-points, cell with vacuum): 13 s on 16 vCPUs (AMD EPYC).", "HSE06 single point with band energies (4 atoms, 80 k-points, bands at 4 k-points): 15 s on 16 vCPUs (AMD EPYC).", "Together these used 20 vCPU-minutes."]}}